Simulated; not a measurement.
{"formula": "Co3TeO6", "space_group": "R3", "property": "surface energy and band edges", "of": {"face": "(0 0 0 1)", "terminations": ["Co, with 3 O at 0.72 Å and Te at 1.70 Å beneath it as cut", "Co, with 3 O at 0.91 Å beneath it as cut"]}, "method": {"name": "r²SCAN+U (U = 2.3 eV on Co) on a slab", "program": "dft"}, "notes": ["The cut breaks 25.5 Co–O (2.22 to 2.26 Å) bonds per nm², for the two new faces together.", "The slab's two sides differ, so its energy and stress are their means, and any pair of numbers is in the order of the terminations.", "With a U, the d or f electrons at a face may have several states, and no other was sought.", "The slab is bare and stoichiometric. A learned potential (PET-OMat) chose its cut.", "The values leave out spin–orbit coupling.", "The remaining notes are on the crystal's structure and ground state.", "In our tests on oxides, the gap in r²SCAN with a U missed measured ones by 0.5 eV on average, and was about as often too wide as too narrow.", "r²SCAN+U can choose the wrong magnetic order, or give one to a crystal that really has none."], "caution": "Some of these results are doubtful; see the notes after them.", "structure": {"cell": {"a": 5.208, "c": 13.8}, "sites": [["Co", "3a", 0, 0, 0], ["Co", "3a", 0, 0, 0.2141], ["Co", "3a", 0, 0, 0.4925], ["Te", "3a", 0, 0, 0.7029], ["O", "9b", 0.033, 0.3347, 0.7736], ["O", "9b", 0.0468, 0.6756, 0.2802]], "relaxed_in": "r²SCAN+U (U = 2.3 eV on Co)", "starting_structure": "a calculated one from the Open Quantum Materials Database", "slab": {"atoms": 60, "thickness_A": 27.6, "surface_cell": {"a": 5.21, "b": 5.21, "gamma": 120.0}}}, "values": {"mean_surface_energy_J_per_m2": null, "ionisation_energy_eV": null, "electron_affinity_eV": null}, "ground_state": {"method": "r²SCAN+U", "program": "dft", "energy_above_hull_meV_per_atom": 7, "magnetic_order": "antiferromagnetic", "kind_of_order_is_decided_in_this_method": false}, "notes_on_the_results": {"notes": ["As cut, the slab has an electric field inside, from a polar cut or from charge that passes between its sides, and it wasn't relaxed. Another termination of this face needn't have one. Such a field tilts a slab's levels, and makes its energy depend on its thickness. So its figures are unreliable, and none is given as a value.", "The remaining notes are on the crystal's structure and ground state.", "The crystal lies 7 meV per atom above another structure of this formula, a measured one (COD 2015468) in space group C2/c.", "The magnetic order is undecided, since the lowest states are too close to rank with confidence.", "The gap depends on the order: in r²SCAN+U and on the same k-points, another state, with a net moment of 3.0 μB per formula unit, has a gap that is 0.21 eV narrower."], "on_the_method": {"known_error": "None applies, since it gives no value."}}, "run_times": {"this_property": ["The learned potential PET-OMat, first guess at the structure, which DFT may not use (20 atoms): 14 s on 4 vCPUs (AMD EPYC).", "The learned potential PET-OMat, screening and relaxations of candidate slabs, 4 runs: from 10 s (at most 96 atoms) to 4.4 min (at most 96 atoms, 7 faces) on 16 vCPUs (AMD EPYC), summing to 11 min.", "r²SCAN+U single point, 5 runs (spin-polarised): from 2.2 min (60 atoms, 16 k-points, cell with vacuum) to 11 min (180 atoms, 4 k-points, cell with vacuum) on 16 vCPUs (AMD EPYC), summing to 31 min.", "r²SCAN+U single point, 2 runs (20 atoms, spin-polarised): 24 s (48 k-points) and 30 s (56 k-points) on 4 vCPUs (AMD EPYC).", "r²SCAN+U single point (180 atoms, 33 k-points, spin-polarised, cell with vacuum): 45 min on 32 vCPUs (AMD EPYC).", "r²SCAN+U single point with band energies (20 atoms, 32 k-points, bands at 1 k-point, spin-polarised): 9 s on 4 vCPUs (AMD EPYC).", "HSE06 single point (20 atoms, 32 k-points, spin-polarised): 32 s on 16 vCPUs (AMD EPYC).", "Together these used 35 vCPU-hours.", "These runs were for 2 cuts of its faces together."]}}